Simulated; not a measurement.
{"formula": "TlMg2InCl6", "space_group": "C2/c", "property": "Bader charges", "method": {"name": "r²SCAN+rVV10, with Bader's analysis of the density", "program": "our DFT code", "known_error": "In our tests on over 100 crystals, our DFT code's and VASP's mean charges of an element differed by 0.01 e in the median, and by about 0.3 e at most, in perchlorates, where our DFT code's match a calculation with all the electrons."}, "notes": ["A Bader charge is not an oxidation state: in a salt it's usually smaller, and in an alloy it also counts how the atoms share the space.", "Our own script averages the atoms' charges, and gives any maximum of the density on a bond between two like atoms of a non-metal or metalloid to those atoms.", "The values leave out spin–orbit coupling.", "The remaining notes are on the crystal's structure and ground state.", "Without spin–orbit coupling, the gap in r²SCAN+rVV10 of a halide of Tl or Pb is typically about 10% too narrow."], "caution": "The crystal's structure or ground state is in some doubt; see the notes after the results.", "values": {"mean_charges_e": {"Tl": 0.76, "Mg": 1.73, "In": 0.8, "Cl": -0.84}, "mean_basin_volumes_Å3": {"Tl": 30.7, "Mg": 6.2, "In": 28.7, "Cl": 35.8}}, "structure": {"cell": {"a": 14.623, "b": 11.239, "c": 7.271, "beta": 104.4}, "sites": [["Tl", "4e", 0, 0.1817, 0.25], ["Mg", "8f", 0.2018, 0.1101, 0.7558], ["In", "4e", 0, 0.5509, 0.25], ["Cl", "8f", 0.1394, 0.3603, 0.1187], ["Cl", "8f", 0.1318, 0.285, 0.6207], ["Cl", "8f", 0.1402, 0.0334, 0.0095]], "relaxed_in": "r²SCAN+rVV10", "starting_structure": "a calculated one from the Alexandria database"}, "ground_state": {"method": "r²SCAN+rVV10", "program": "our DFT code", "energy_above_hull_meV_per_atom": 110, "magnetic_order": "none"}, "notes_on_the_results": {"notes": ["The remaining notes are on the crystal's structure and ground state.", "The crystal's relaxation moved far from the starting structure."]}, "run_times": {"this_property": ["Our DFT code, r²SCAN+rVV10 single point with Bader charges (20 atoms, 75 k-points): 28 s on 16 vCPUs (Intel Xeon)."]}}